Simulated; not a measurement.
{"title": "A matched pair for the selective deposition of Al₂O₃: AlMe₂(OiPr), with no inhibitor, on Ru(0001) and on Al₂O₃", "precursor": "AlMe₂(OiPr) [isopropoxodimethylaluminium]", "series": ["Selective deposition: each precursor, with no inhibitor, on two surfaces. The first is bare Ru(0001), and the second is amorphous Al₂O₃ with 7.2 OH per nm²"], "method": "Plane-wave PAW DFT, on periodic slabs. Learned potentials quenched any glass and proposed the poses and paths, and r²SCAN+rVV10 refined the lowest, so it gives the structures, bond lengths and charges. The other functionals' energies are single points on those structures, with hybrids only where the slab has a gap. A lower pose or path may exist, and only a few sorts of first reaction were searched.", "known_errors": "Such calculations failed our test of whether they predict a measured selectivity. A kinetic rule, which we fixed beforehand, turned their energies into a call of growth on one surface, on the other, or with no selectivity. It was right for 22 of 50 published cases (44%), where always saying “no selectivity” is right for 25. Of the 25 selective cases it got 6 and had 3 backwards, and it called 9 of the other 25 selective. Where all the functionals agreed it was right for 19 of 38. On 24 further cases it got 11, as does that same guess. This tests the slabs, the energies and that rule together, and says nothing of any one energy's accuracy. The simpler comparisons of rates that are given here weren't tested themselves, and neither they nor the methods' agreement should be read as a forecast of whether or where a film grows. Each surface is one small, ideal patch, which is taken to stay as it is. A rate is that of the most reactive site that was found, however scarce, so a face with few such sites can seem as reactive as one with many. Steps, grain boundaries, dirt, later reactions, the precursor's decomposition in the gas and the growth of nuclei are left out, so a ratio of first steps' rates isn't a film's selectivity. This method's transition states missed our check against measurements: r²SCAN+rVV10 put 18 of 19, mostly of small molecules on silicon and metals, lower against the gas than experiments do, and was off by 0.38 eV on average (76% of their mean size, or 3.7 decades in a rate at 250 °C), and rev-vdW-DF2 by 0.30 eV (59%). A second check judged r²SCAN+rVV10's mean errors by pass marks that we fixed beforehand. Its measurements are mostly of small molecules, and its desorptions mostly of weakly bound ones, near 200 K. The 55 free-energy barriers to desorption from metals were 22% off, mostly too high, which passes, but is no better than guessing one value for all (rev-vdW-DF2 was 30% off, mostly too low, and misses). Without Au and Ag r²SCAN+rVV10's error is 32%, which would miss. The 31 on bare oxides and graphite were 18% off, which passes (rev-vdW-DF2 was 29% off, and misses). The 20 prefactors of desorption were 1.5 decades off, mostly too high, which only just passes, but is no better than guessing one value for all. The 16 free-energy barriers to a first reaction on metals were 26% off, mostly too low, which misses (rev-vdW-DF2 was 26% off, mostly too low, and misses). The 14 free-energy barriers to a layer's decomposition on metals were 51% off, mostly too high, which misses, and is no better than guessing one value for all (rev-vdW-DF2 was 50% off, and misses). The worst was four times too high, in a perfect layer that left its fragments no free site, and 3 more layers gave no value. The 10 chances that a precursor reacts at a collision were 4.2 decades off, too high in 8, which misses, and is no better than guessing one value for all (rev-vdW-DF2 was 4.0 decades off, too high in 8, and misses). About half of those references are our estimates from the dose that saturates a face, whereas the calculation is for its best site. The 12 chances that H₂ or CH₄ reacts at a collision with a metal were 1.6 decades off, too high in 12, which passes (rev-vdW-DF2 was 1.0 decades off, too high in 10, and passes). The 43 full layers' densities were 27% off, which misses. On metals the outcome was right for 42 of 43 molecules that react on heating, and 18 of 27 that leave whole, which misses. Another 5 of its slowest cases hadn't ended. No rate was checked for a precursor of Mo, Ru or Hf, on a native oxide, or for any precursor on a layer. The Al₂O₃ slab isn't in its lowest form. The values here count from the slab as it was prepared, unless they say otherwise.", "definitions": "Energies are electronic ones, in eV, with no zero-point term. A binding energy, a top and a reaction energy count from the surface and the molecule apart, and are negative where they lie lower. A reaction's top is its highest saddle, or what stands in for one, and its products may lie higher still. Its barrier is that top above the whole molecule's bound state, as it's given. No barrier was searched between that state and the gas or a path's start, so the desorption barrier is taken as the binding's size. A reaction's values are those of the site where its path was followed, and its product may lie lower at another. A table of the fastest reaction's rates takes each method's own fastest at each temperature. A star marks what is bound to the surface, and ·H a molecule or ligand that has taken up a hydrogen.", "rates": {"about": "Rates are by transition-state theory, from each named method's energies on r²SCAN+rVV10's structures, with a value for each temperature. The spread is the range of the methods' logarithms. rev-vdW-DF2 and optB88-vdW are close kin, so their agreement shows little. Gases are ideal, with their translation, rigid rotation, symmetry number and spin. Calculated vibrations are r²SCAN+rVV10's harmonic ones, of the whole molecule and of the surface's light atoms that it engages. A small imaginary one counts as real, and any under 50 cm⁻¹ is raised to that. Estimated vibrations come from a rule of ours, which turns a gas's rigid motions into soft vibrations and is fitted to calculated ones, so their prefactors are only typical ones. On 919 calculated states, most of them outside that fit, it misses the free energy's thermal part by 12% on average (about 13-fold in a rate at 280 °C), and by far more with bulky ligands, so it's shifted to match a like calculated state where there is one. Every site is taken to cover 0.2 nm², to match the calculated one, to ignore its neighbours and to trap each molecule that strikes it while it's empty. Desorption follows from that by detailed balance. “At once” marks a constant over kT/h, about 10¹³ s⁻¹, where this theory fails and no spread is given. A reaction's rate is how fast an unreacted site is converted for good, if that were its only reaction. A product can fall back until its by-product leaves, or until a further step uses it up, which is assumed to take a second. Only the time that a site spends unreacted is counted, so a rate can exceed that step's. A reaction with no barrier, whose product lies below the bound molecule, is taken straight from the gas, with no wait as that molecule, so its rate is an upper limit. An H atom that splits off an arriving molecule on a metal is assumed not to return. The rate includes the wait for a molecule, so it can't exceed the collisions, and methods that all reach that limit may still differ on the barrier. Tunnelling, other conformers and a weakly bound molecule's free gliding are left out, so the spread isn't the whole error. These are single steps on an ideal face, and not rates of growth.", "celsius": [150, 250, 350], "pressures_Pa": {"precursor": 10}}, "surfaces": {"Ru(0001)": {"is": "bare Ru(0001)", "work_function_eV": {"r²SCAN+rVV10": 5.15}}, "Al₂O₃": {"is": "amorphous Al₂O₃ with 7.2 OH per nm²", "note": "This is one patch of 1.1 nm² of one glass, whose sites differ from each other and from other patches'.", "slab's_band_edges_from_the_vacuum_eV": {"r²SCAN+rVV10": {"highest_filled": -6.72, "lowest_empty": -2.14}, "HSE06-D3(BJ)": {"highest_filled": -7.6, "lowest_empty": -1.92}}}}, "precursor_on_the_clean_surfaces": {"Ru(0001)": {"cell": "1.01 nm², 64 atoms before the gas, 3×3 k-points and 540 eV", "whole_molecule": {"held_by": "3 bonds between its Al and the face's Ru, 1 bond between its O and the face's Ru and 2 bonds between its C and the face's Ru", "shortest_distances_Å": {"its Al to the face's Ru": 2.53, "its O to the face's Ru": 2.18, "its C to the face's Ru": 2.53}, "its_most_stretched_bond": "Al–O, by 4%", "bader_charge_of_the_bound_molecule_e": 0.25, "binding_energy_eV": {"r²SCAN+rVV10": -2.57, "rev-vdW-DF2": -2.02, "optB88-vdW": -1.97, "spread": "0.60 eV (23%)"}, "vibrations": "calculated", "desorption": {"log10_prefactor_per_second_at_250_C": 20.0, "log10_rate_constant_per_second": {"r²SCAN+rVV10": [-10.5, -4.7, -0.7], "rev-vdW-DF2": [-3.9, 0.7, 3.7], "optB88-vdW": [-3.4, 1.1, 4.1], "spread": [7.1, 5.8, 4.8]}}}, "fastest_reaction_by_r²SCAN+rVV10_at_250_C": {"equation": "AlMe₂(OiPr) → AlMe(OiPr)* + Me*", "doubts": ["Some of these results are doubtful; see the notes after them."], "sort": "scission of its Al–Me bond", "bader_charge_of_the_gas's_atoms_at_its_end_e": 0.3, "reaction_energy_eV": {"r²SCAN+rVV10": -3.15, "rev-vdW-DF2": -2.71, "optB88-vdW": -2.61, "spread": "0.54 eV (17%)"}, "vibrations": "calculated", "notes_on_the_results": {"doubts": ["No barrier was found on the path to its product, so its rate is an upper limit.", "Its reaction energy is that of a lower form of the product, to which no way was calculated."]}}, "log10_rate_of_the_fastest_reaction_per_site_per_second": {"r²SCAN+rVV10": [4.4, 4.3, 4.3], "rev-vdW-DF2": [4.4, 4.3, 4.3], "optB88-vdW": [4.4, 4.3, 4.3], "spread": [0.0, 0.0, 0.0]}, "other_reactions": [{"equation": "AlMe₂(OiPr) → C₅H₁₂AlO* + H*, by C–H scission", "notes_on_the_results": {"doubts": ["No path was found."]}}]}, "Al₂O₃": {"cell": "1.11 nm², 111 atoms before the gas, 1×1 k-points and 540 eV", "doubts": ["Some of these results are doubtful; see the notes after them."], "whole_molecule": {"held_by": "1 bond between its O and the face's Al and 1 bond between its Al and the face's O", "shortest_distances_Å": {"its O to the face's Al": 1.88, "its Al to the face's O": 1.89}, "its_most_stretched_bond": "Al–O, by 11%", "bader_charge_of_the_bound_molecule_e": 0.01, "binding_energy_eV": {"r²SCAN+rVV10": -2.67, "rev-vdW-DF2": -2.31, "optB88-vdW": -2.59, "HSE06-D3(BJ)": -2.67, "ωB97M-V": -2.74, "spread": "0.43 eV (16%)"}, "vibrations": "calculated", "desorption": {"log10_prefactor_per_second_at_250_C": 21.2, "log10_rate_constant_per_second": {"r²SCAN+rVV10": [-8.7, -3.0, 0.9], "rev-vdW-DF2": [-4.4, 0.5, 3.8], "optB88-vdW": [-7.8, -2.2, 1.5], "HSE06-D3(BJ)": [-8.7, -3.0, 0.9], "ωB97M-V": [-9.6, -3.7, 0.3], "spread": [5.2, 4.2, 3.5]}}}, "fastest_reaction_by_r²SCAN+rVV10_at_250_C": {"equation": "O–H* + AlMe₂(OiPr) → O–AlMe₂* + iPrOH", "doubts": ["Some of these results are doubtful; see the notes after them."], "sort": "exchange of its OiPr with the face's O–H", "lengths_at_its_top_Å": {"O–H, parting": 1.25, "H–O, forming": 1.18, "Al–O, forming": 1.83}, "barrier_eV": {"r²SCAN+rVV10": 0.25, "rev-vdW-DF2": 0.15, "optB88-vdW": 0.18, "HSE06-D3(BJ)": 0.25, "ωB97M-V": 0.41, "spread": "0.26 eV (104%)"}, "top_eV": {"r²SCAN+rVV10": -2.41, "rev-vdW-DF2": -2.15, "optB88-vdW": -2.41, "HSE06-D3(BJ)": -2.41, "ωB97M-V": -2.33, "spread": "0.26 eV (11%)"}, "reaction_energy_with_the_by_product_in_the_gas_eV": {"r²SCAN+rVV10": -1.79, "rev-vdW-DF2": -1.56, "optB88-vdW": -1.71, "HSE06-D3(BJ)": -1.85, "ωB97M-V": -1.8, "spread": "0.29 eV (16%)"}, "desorption_barrier_of_the_by_product_eV": {"r²SCAN+rVV10": 0.62, "rev-vdW-DF2": 0.61, "optB88-vdW": 0.71, "HSE06-D3(BJ)": 0.56, "ωB97M-V": 0.56, "spread": "0.15 eV (24%)"}, "vibrations": "calculated and estimated", "log10_prefactor_per_second_at_250_C": 13.7, "notes_on_the_results": {"doubts": ["A neighbouring proton served, and at the path's end its group hasn't got the reacting group's own in return.", "Its top has no imaginary vibration among the atoms that were moved, so it's very flat, or needs more of the face to move."]}}, "log10_rate_of_the_fastest_reaction_per_site_per_second": {"r²SCAN+rVV10": [4.4, 4.3, 4.3], "rev-vdW-DF2": [4.4, 4.3, 4.3], "optB88-vdW": [4.4, 4.3, 4.3], "HSE06-D3(BJ)": [4.4, 4.3, 4.3], "ωB97M-V": [4.4, 4.3, 4.3], "spread": [0.0, 0.0, 0.0]}, "other_reactions": [{"equation": "AlMe₂(OiPr) → AlC₅H₁₃O(H)*, with what it took from the face in brackets", "r²SCAN+rVV10": {"reaction_energy_eV": -2.57}, "notes_on_the_results": {"doubts": ["No barrier was found.", "At 250 °C its product mostly falls back."]}}, {"equation": "O–H* + AlMe₂(OiPr) → O–AlMe(OiPr)* + CH₄", "r²SCAN+rVV10": {"top_eV": -1.9, "reaction_energy_with_the_by_product_in_the_gas_eV": -3.25}}], "notes_on_the_results": {"doubts": ["One of the face's protons moved to, or well towards, another atom under the bound molecule. The binding includes that, and no barrier to it was searched for."]}}}, "comparison": {"about": "These are calculated steps on ideal slabs, and no forecast of whether or where a film grows, even where the methods agree. A rule that we built on such steps called 22 of 50 published cases of selective deposition rightly (44%), where always saying “no selectivity” gets 25. What follows comes from the same states as the rates above. The precursor's uptake is how often an empty site gains it for at least a second. Where the bound molecule stays that long, every collision is assumed to count, less any that a calculated saddle before that state turns back. Otherwise it's the collisions times the chance of its likeliest reaction that leaves its central atom there. It has a range where a product can fall back or carry that atom off, or where the whole molecule, if it ignored its neighbours, would fill most sites but leaves within a second, as the further step that uses that state up takes a second or no time. Where r²SCAN+rVV10 has a by-product leave within that second, its calculated exit is the further step, and gives no range.", "log10_of_the_precursor's_uptake_on_Ru(0001)_over_that_on_Al₂O₃": {"r²SCAN+rVV10": [0.0, 0.0, 0.0], "rev-vdW-DF2": [0.0, 0.0, 0.0], "optB88-vdW": [0.0, 0.0, 0.0], "spread": [0.0, 0.0, 0.0]}, "at_250_C": "By r²SCAN+rVV10, on Ru(0001) the precursor binds by 2.6 eV and stays, and is assumed to be taken up at every collision, which is an upper limit, as any barrier on its way in is left out. On Al₂O₃ the precursor binds by 2.7 eV and stays, and is assumed to be taken up at every collision, which is an upper limit, as any barrier on its way in is left out. Its calculated uptake is within tenfold on the two by all 3 methods. It's over 1 s⁻¹ on both by all 3 methods."}, "run_times": {"about": "Measured hours of all the calculations that this pair draws on, most of which other records share. A card is a GPU.", "programs": ["dft", "dft", "PET-MAD-S 1.6.0", "simple-dftd3 1.7"], "r²SCAN+rVV10": {"core_hours": 337.99}, "rev-vdW-DF2": {"core_hours": 17.28}, "optB88-vdW": {"core_hours": 17.49}, "HSE06-D3(BJ)": {"core_hours": 12.73, "card_hours": 0.01}, "ωB97M-V": {"core_hours": 25.31, "card_hours": 0.01}, "searches, and other runs": {"core_hours": 210.26, "card_hours": 0.1}}}